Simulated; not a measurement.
{"material": "amorphous SiO₂/largely crystalline HfO₂ with an oxide layer of 75% Sc and 25% Ti", "family": "dipole layers between amorphous silica and largely crystalline hafnia", "design": {"dopant": "Ti", "codopant": "Sc", "share": 75}, "added_cations_1e14_per_cm2": {"Sc": 5.44, "Ti": 1.81}, "method": "Learned potentials made this structure. NEP89 quenched the two films, and PET-MAD relaxed them, and then, with every mass set to 25 u, melted the middle of the stack at 5000 K, held it at 3200 K for 4.5 ps, cooled it to 1400 K in 9 ps and then to 100 K, and relaxed it. r²SCAN at 500 eV (PAW, Γ point, dipole correction) then relaxed it for up to 12 steps, towards 0.12 eV/Å. Atoms tagged 0 stayed where the potentials put them, and those tagged 2 moved as one body. The undoped stacks' and crystalline oxides' values were calculated beforehand in the DFT code, with the same PAW files. A threshold shift is the vacuum step of a blank, which is the same stack with a layer of HfO₂, less this stack's.", "check_against_measurements": "This method missed its check: for six elements, differences between mean shifts were 0.32 V off, where 0.25 was allowed and predicting no change gives 0.44. That supports a large change's direction, and not its size. The other quantities are unchecked. Measured with Sc alone, in other stacks: −0.05 V for a whole film of its oxide, with fixed charge taken out (Adachi et al., ECS Transactions 11(4), 157, 2007). Measured with Ti alone, in other stacks: about +0.25 V for 1 nm of its oxide (Maeng et al., Applied Physics Letters 96, 082905, 2010).", "limits": "There is no silicon channel, gate metal or fixed charge, and the layer was put at the interface by hand. The potentials have no explicit long-range electrostatics. PET-MAD's energies favour large dipoles more than r²SCAN's do, so it probably exaggerates differences between layers. The slab's free faces can set its gap. The melt's height is fixed by an assumed volume for each oxide, which the added thickness mostly repeats.", "note": "This is one small glass. Its step scatters from glass to glass by 0.6 to 1.2 V, depending on the layer, so only the mean of many is a prediction. A state's shares are as the DFT code divides it among the atoms, and another division would give other shares.", "zero_of_the_shifts": "The blank only adds HfO₂ to HfO₂, which should shift nothing, yet its vacuum step lies 0.26 ± 0.05 V from that of the stack with no layer, for an unknown cause. So the zero of these shifts is unsure by about that much, and those from the blank were mostly more negative than the measured ones. This layer's mean shift is negative from the blank and positive from the stack with no layer, so the calculation doesn't show which way it moves a threshold.", "threshold_shift_of_all_cells_V": {"mean": -0.134, "standard_error": 0.06, "cells": 128, "mean_from_the_stack_with_no_layer": 0.131}, "r2SCAN": {"vacuum_step_hafnia_less_silica_eV": -1.141, "slab_gap_eV": 3.378, "highest_filled_state_shares": {"O": 0.95, "Si": 0.0, "Hf": 0.05, "Sc": 0.0, "Ti": 0.0}, "lowest_empty_state_shares": {"O": 0.23, "Si": 0.01, "Hf": 0.04, "Sc": 0.01, "Ti": 0.72}, "threshold_shift_V": -0.519, "largest_force_left_eV_per_angstrom": 0.084, "dopants": {"Sc": {"effective_coordination_number": 4.55, "oxygen_bond_angstrom": 2.067, "share_of_its_oxygens_on_Si": 0.27, "share_of_its_oxygens_on_Hf": 0.77}, "Ti": {"effective_coordination_number": 4.24, "oxygen_bond_angstrom": 1.856, "share_of_its_oxygens_on_Si": 0.33, "share_of_its_oxygens_on_Hf": 0.89}}, "Si_O_Si_bridges": 42, "oxygens_on_one_Si": 12, "O_O_bonds": 0}, "structure_from_the_learned_potentials": {"cell_angstrom": [10.5, 10.5, 29.0], "elements": "O O O O O O Si O O O O Si O Si O O O O O O Si Si O O O Si O O Si Si O O Si O O O Si Si O O O Si O Si O Si O O O O O Si Si Si O O Si Si O Si O Si O Si O O O Si O O O Si O Hf Hf O O Hf O Hf Hf O O Hf O O Hf O O O O O Hf Hf Hf O O O O O O Hf O Hf O O O Hf O Hf O Hf Hf Hf O O Hf O O O O O O Hf O O O O O O O O Hf O O O Hf Hf O O Hf Hf O O O Sc O Ti O O Sc O O O O O O O O Ti Sc Sc Sc O Sc", "tags": "011100101001001010101011100101000010110010110100011001110010010011011101122211221122222221111111222122221222111221111121211112221121122121222111111111111111111111111", "positions_angstrom": [[5.513, 0.102, 5.692], [10.022, 0.821, 10.191], [7.757, 9.614, 15.012], [5.974, 7.184, 10.845], [1.048, 9.253, 6.455], [4.401, 6.578, 8.58], [4.306, 3.372, 9.78], [0.268, 1.223, 5.651], [3.397, 1.693, 12.986], [9.171, 1.807, 7.637], [7.974, 6.078, 5.522], [4.308, 2.764, 12.104], [6.774, 4.021, 6.501], [9.333, 6.546, 8.264], [9.303, 3.781, 13.556], [2.059, 8.61, 8.769], [7.844, 9.932, 12.368], [5.366, 3.629, 8.582], [9.604, 6.645, 9.835], [2.837, 3.448, 9.142], [5.018, 7.736, 9.602], [8.251, 4.642, 6.301], [6.984, 5.132, 12.235], [0.103, 0.37, 15.278], [2.427, 2.627, 15.61], [6.03, 10.327, 8.706], [4.247, 4.987, 6.538], [6.566, 0.117, 10.176], [10.263, 1.562, 8.789], [2.249, 8.779, 10.35], [8.074, 7.434, 7.71], [4.642, 2.486, 6.283], [9.298, 1.867, 6.017], [9.106, 3.44, 5.579], [0.033, 0.976, 12.755], [2.879, 0.58, 6.191], [6.691, 0.411, 11.756], [0.323, 6.358, 10.878], [4.71, 0.629, 8.165], [7.489, 8.835, 5.596], [2.89, 9.662, 13.862], [4.408, 0.924, 6.575], [1.373, 7.614, 11.118], [4.054, 0.231, 13.464], [7.22, 0.104, 7.652], [6.378, 6.617, 12.353], [5.75, 8.758, 8.469], [9.016, 5.047, 7.69], [2.831, 7.26, 6.635], [1.529, 2.365, 11.116], [1.776, 10.186, 11.02], [1.318, 0.357, 6.571], [1.547, 7.996, 7.362], [1.438, 3.535, 9.983], [3.418, 7.494, 15.335], [1.194, 5.05, 10.492], [7.268, 7.373, 6.276], [4.265, 6.544, 6.958], [5.256, 10.424, 12.416], [5.257, 3.793, 6.97], [1.049, 0.831, 8.108], [4.669, 6.525, 15.017], [5.643, 7.14, 6.316], [7.098, 10.354, 6.04], [4.688, 2.024, 10.676], [3.851, 8.505, 10.475], [0.276, 7.023, 7.644], [0.72, 0.935, 11.341], [10.49, 10.393, 17.723], [0.192, 3.115, 9.074], [8.124, 0.929, 5.379], [8.227, 8.941, 13.579], [9.064, 1.898, 19.505], [0.461, 1.806, 23.191], [0.462, 7.061, 23.189], [5.714, 2.959, 23.612], [1.802, 6.738, 18.459], [3.814, 10.399, 18.996], [9.215, 8.21, 23.614], [9.212, 9.646, 22.085], [6.592, 0.697, 16.126], [5.877, 6.952, 16.141], [2.206, 8.208, 23.615], [7.461, 7.062, 23.194], [7.461, 0.556, 21.604], [3.961, 0.556, 21.602], [2.212, 4.395, 22.092], [5.712, 8.21, 23.621], [9.212, 5.768, 23.562], [7.004, 1.814, 17.895], [5.189, 9.959, 17.121], [3.979, 8.256, 18.389], [3.663, 6.228, 19.287], [9.36, 3.331, 18.032], [7.634, 0.458, 19.375], [5.678, 6.896, 19.616], [7.465, 3.283, 21.797], [3.961, 5.808, 21.607], [0.464, 5.799, 21.609], [7.524, 4.522, 17.697], [0.463, 3.273, 21.8], [3.961, 7.058, 23.193], [5.708, 0.518, 23.559], [2.21, 9.643, 22.084], [2.327, 4.746, 20.029], [0.461, 8.523, 21.791], [2.214, 5.766, 23.563], [5.713, 4.399, 22.088], [2.087, 10.082, 19.933], [0.298, 0.614, 19.529], [9.138, 6.796, 15.907], [5.711, 9.647, 22.09], [9.215, 4.397, 22.091], [7.327, 5.659, 19.535], [5.996, 4.209, 19.943], [9.169, 4.706, 19.903], [1.133, 1.434, 16.662], [5.847, 9.812, 19.749], [2.209, 2.955, 23.62], [9.202, 9.845, 19.991], [3.962, 3.281, 21.803], [2.675, 0.202, 17.275], [9.898, 2.632, 16.264], [5.376, 3.245, 18.247], [4.294, 4.93, 18.001], [9.21, 0.516, 23.558], [3.962, 8.53, 21.804], [0.461, 0.549, 21.606], [4.794, 0.406, 14.91], [9.792, 8.562, 13.858], [7.46, 5.809, 21.61], [4.319, 1.806, 18.957], [6.044, 8.358, 18.181], [9.212, 2.958, 23.617], [5.71, 5.768, 23.562], [0.807, 2.314, 18.478], [7.462, 1.812, 23.187], [9.414, 5.788, 13.995], [7.461, 8.53, 21.803], [2.21, 0.514, 23.556], [3.96, 1.808, 23.188], [7.262, 3.467, 13.363], [7.7, 7.081, 18.114], [10.469, 4.982, 17.659], [4.066, 4.178, 11.256], [9.633, 1.839, 14.299], [4.137, 4.994, 15.189], [7.56, 6.008, 16.437], [5.169, 6.721, 13.461], [7.655, 9.846, 17.598], [1.286, 8.157, 14.095], [7.602, 7.454, 13.162], [7.51, 5.027, 14.897], [0.996, 8.405, 16.01], [7.12, 1.942, 12.05], [5.278, 2.626, 16.248], [7.599, 1.888, 14.764], [0.828, 6.151, 14.586], [5.164, 3.249, 13.425], [4.036, 3.19, 15.084], [9.656, 9.362, 16.212], [0.64, 5.517, 19.527], [3.536, 9.429, 16.014], [10.04, 6.212, 12.236], [0.92, 6.451, 16.605]]}, "structure_after_r2SCAN": {"cell_angstrom": [10.5, 10.5, 29.0], "elements": "O O O O O O Si O O O O Si O Si O O O O O O Si Si O O O Si O O Si Si O O Si O O O Si Si O O O Si O Si O Si O O O O O Si Si Si O O Si Si O Si O Si O Si O O O Si O O O Si O Hf Hf O O Hf O Hf Hf O O Hf O O Hf O O O O O Hf Hf Hf O O O O O O Hf O Hf O O O Hf O Hf O Hf Hf Hf O O Hf O O O O O O Hf O O O O O O O O Hf O O O Hf Hf O O Hf Hf O O O Sc O Ti O O Sc O O O O O O O O Ti Sc Sc Sc O Sc", "tags": "011100101001001010101011100101000010110010110100011001110010010011011101122211221122222221111111222122221222111221111121211112221121122121222111111111111111111111111", "positions_angstrom": [[5.513, 0.102, 5.692], [10.036, 0.814, 10.186], [7.855, 9.519, 14.93], [6.012, 7.144, 10.81], [1.048, 9.253, 6.455], [4.401, 6.578, 8.58], [4.307, 3.334, 9.771], [0.268, 1.223, 5.651], [3.462, 1.575, 12.943], [9.171, 1.807, 7.637], [7.974, 6.078, 5.522], [4.357, 2.661, 12.065], [6.774, 4.021, 6.501], [9.333, 6.546, 8.264], [9.367, 3.688, 13.502], [2.059, 8.61, 8.769], [7.952, 9.846, 12.294], [5.366, 3.629, 8.582], [9.612, 6.658, 9.832], [2.837, 3.448, 9.142], [5.039, 7.723, 9.596], [8.251, 4.642, 6.301], [7.033, 5.056, 12.166], [0.2, 0.258, 15.212], [2.514, 2.524, 15.54], [6.03, 10.327, 8.706], [4.247, 4.987, 6.538], [6.624, 0.079, 10.149], [10.263, 1.562, 8.789], [2.274, 8.772, 10.343], [8.074, 7.434, 7.71], [4.642, 2.486, 6.283], [9.298, 1.867, 6.017], [9.106, 3.44, 5.579], [0.086, 0.91, 12.728], [2.879, 0.58, 6.191], [6.79, 0.332, 11.723], [0.35, 6.356, 10.846], [4.71, 0.629, 8.165], [7.489, 8.835, 5.596], [2.985, 9.539, 13.798], [4.408, 0.924, 6.575], [1.386, 7.616, 11.119], [4.138, 0.12, 13.416], [7.22, 0.104, 7.652], [6.447, 6.55, 12.296], [5.75, 8.758, 8.469], [9.016, 5.047, 7.69], [2.831, 7.26, 6.635], [1.539, 2.368, 11.113], [1.82, 10.191, 10.978], [1.318, 0.357, 6.571], [1.547, 7.996, 7.362], [1.441, 3.533, 9.976], [3.478, 7.359, 15.268], [1.235, 5.068, 10.436], [7.268, 7.373, 6.276], [4.265, 6.544, 6.958], [5.358, 10.349, 12.38], [5.257, 3.793, 6.97], [1.049, 0.831, 8.108], [4.753, 6.422, 14.955], [5.643, 7.14, 6.316], [7.098, 10.354, 6.04], [4.702, 1.956, 10.615], [3.872, 8.482, 10.477], [0.276, 7.023, 7.644], [0.754, 0.919, 11.314], [10.605, 10.259, 17.644], [0.19, 3.114, 9.077], [8.124, 0.929, 5.379], [8.333, 8.848, 13.502], [9.175, 1.739, 19.441], [0.581, 1.63, 23.094], [0.582, 6.884, 23.092], [5.834, 2.783, 23.515], [1.926, 6.572, 18.364], [3.935, 10.261, 18.936], [9.335, 8.034, 23.517], [9.332, 9.469, 21.988], [6.689, 0.57, 16.048], [5.955, 6.852, 16.077], [2.326, 8.032, 23.518], [7.581, 6.886, 23.097], [7.581, 0.38, 21.507], [4.08, 0.38, 21.505], [2.331, 4.218, 21.995], [5.832, 8.034, 23.524], [9.332, 5.592, 23.466], [7.154, 1.695, 17.8], [5.295, 9.842, 17.062], [4.082, 8.127, 18.286], [3.778, 6.057, 19.196], [9.449, 3.184, 17.978], [7.754, 0.304, 19.291], [5.776, 6.737, 19.513], [7.585, 3.106, 21.701], [4.081, 5.631, 21.51], [0.584, 5.623, 21.512], [7.609, 4.397, 17.614], [0.583, 3.097, 21.703], [4.081, 6.882, 23.096], [5.828, 0.342, 23.462], [2.33, 9.467, 21.987], [2.447, 4.584, 19.928], [0.581, 8.347, 21.694], [2.334, 5.59, 23.467], [5.833, 4.223, 21.991], [2.2, 9.928, 19.841], [0.412, 0.469, 19.445], [9.217, 6.691, 15.838], [5.831, 9.471, 21.993], [9.335, 4.221, 21.994], [7.441, 5.52, 19.45], [6.115, 4.063, 19.857], [9.282, 4.536, 19.805], [1.236, 1.308, 16.596], [5.966, 9.649, 19.676], [2.329, 2.779, 23.523], [9.313, 9.684, 19.895], [4.082, 3.105, 21.706], [2.787, 0.091, 17.208], [9.992, 2.504, 16.205], [5.515, 3.108, 18.163], [4.406, 4.77, 17.901], [9.33, 0.34, 23.461], [4.082, 8.354, 21.708], [0.581, 0.373, 21.509], [4.882, 0.269, 14.859], [9.889, 8.453, 13.786], [7.58, 5.632, 21.513], [4.494, 1.656, 18.888], [6.146, 8.218, 18.094], [9.332, 2.782, 23.52], [5.83, 5.592, 23.465], [0.905, 2.19, 18.41], [7.582, 1.636, 23.09], [9.496, 5.689, 13.95], [7.58, 8.354, 21.706], [2.33, 0.337, 23.459], [4.08, 1.632, 23.091], [7.339, 3.387, 13.285], [7.813, 6.955, 18.044], [10.556, 4.849, 17.56], [4.097, 4.1, 11.267], [9.697, 1.752, 14.274], [4.262, 4.882, 15.118], [7.648, 5.897, 16.373], [5.248, 6.652, 13.408], [7.762, 9.707, 17.513], [1.394, 8.039, 14.038], [7.683, 7.374, 13.09], [7.573, 4.928, 14.834], [1.085, 8.279, 15.944], [7.209, 1.865, 11.99], [5.361, 2.485, 16.176], [7.664, 1.799, 14.696], [0.911, 6.035, 14.518], [5.244, 3.116, 13.37], [4.125, 3.079, 15.032], [9.757, 9.248, 16.134], [0.757, 5.355, 19.429], [3.644, 9.294, 15.973], [10.086, 6.129, 12.198], [1.019, 6.32, 16.536]]}, "run_times": ["melt and quench of 2 cells with the learned potential PET-MAD, 64 runs (165 atoms): 2,443 to 5,454 s each on 4 vCPUs (AMD EPYC, Intel Xeon).", "r²SCAN relaxation, 128 runs (165 atoms): 82 to 1,142 s each on 16 vCPUs (AMD EPYC, Intel Xeon).", "HSE06 single point, 4 runs (165 atoms): 401 to 666 s each on 16 vCPUs (AMD EPYC)."]}